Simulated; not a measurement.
{"material": "amorphous Si₆₃Ti₂₅B₁₂ oxide", "family": "silicate glasses and oxynitrides", "design": {"base": "Si", "second": "Ti", "second_percent": 25, "third": "B", "third_percent": 12, "fourth": null, "fourth_percent": 0, "nitrogen": 0}, "nominal_atomic_percent": {"B": 4.08, "O": 65.99, "Si": 21.43, "Ti": 8.5}, "method": "One cell of this glass, which learned potentials quenched from the melt and DFT then relaxed. One cell's values scatter about the glass's. Springs kept the hot anions from pairing. So fast a quench leaves more disorder than a real glass has, and the composition may really crystallise or unmix. VASP then calculated the cells in r²SCAN+rVV10 at one k-point, without spin. A cell counts as relaxed if no force is over 0.15 eV/Å. A learned potential proposes how the ions follow a strain or a field, and directions in which it slides are pinned. That can leave one cell's modulus a fifth too high. The moduli are Voigt's averages, an upper bound. Neighbours are counted within 1.32 times the cation's usual distance to its three nearest anions, and their means are over the cations. The mean bond length averages each kind of bond's median. The formation energy is from the elements' crystals and molecules, whose runs had their own cutoff and k-meshes, with no correction. The electrons' responses are plain r²SCAN's. The spectrum is of independent electrons on a finer mesh, with the empty bands raised by HSE06's shift. Tauc's line is fitted where α is 30,000 to 200,000 per cm, and no gap is given where it ends well below the cells' lowest transitions. The index is at 633 nm, from ε∞ in a finite field, with that spectrum's dispersion.", "check_against_measurements": {"summary": "Against measurements on dense films and bulk glasses of oxides and oxynitrides, this method's mean error, and its root-mean-square error in a change, were: density 1% low and 5% (45 cases); Young's modulus 18% low and 21% (29 cases); index 1% high and 3% (34 cases); dielectric constant κ 3% low and 37% (76 cases); Tauc gap 13% low and 23% (31 cases, and 1 with no value). Over amorphous materials of all sorts, they were 1% high and 2% for 50 bond lengths, and 1% high and 13% for 53 coordination numbers. No formation energy or thermal conductivity was compared.", "properties": {"density": {"bar": "met", "least_change_taken_as_resolved": "12%"}, "Young's modulus": {"bar": "missed, with an error in a change of 21% (23% among films), against a bar of 11% and 64% for predicting no change", "least_change_taken_as_resolved": "26%"}, "refractive index": {"bar": "missed, with an error in a change of 4.1% among films, against a bar of 3.5% and 19% for predicting no change", "least_change_taken_as_resolved": "7%"}, "dielectric constant κ": {"bar": "missed, with an error in a change of 37% (45% among films), against a bar of 15% and 90% for predicting no change", "least_change_taken_as_resolved": "57%"}, "Tauc gap": {"bar": "missed, with an error in a change of 23%, against a bar of 9% and 39% for predicting no change", "least_change_taken_as_resolved": "26%"}, "mean bond length": {"bar": "missed, with an error in a change of 2.7% among films, against a bar of 2% and 22% for predicting no change", "least_change_taken_as_resolved": "4%"}, "mean coordination number": {"bar": "missed, with an error in a change of 13% (15% among films), against a bar of 10% and 69% for predicting no change", "least_change_taken_as_resolved": "17%"}}}, "atoms_in_the_cell": {"B": 4, "O": 64, "Si": 21, "Ti": 8}, "density_g_per_cm3": 2.451, "youngs_modulus_gpa": 59.894, "mean_coordination": 4.091, "mean_bond_length_angstrom": 1.671, "formation_energy_ev_per_atom": -2.956, "static_dielectric_constant": 5.337, "refractive_index": 1.631, "tauc_gap_ev": 4.889, "bulk_modulus_gpa": 32.736, "shear_modulus_gpa": 25.059, "electronic_dielectric_constant": 2.594, "hse06_gap_between_levels_at_gamma_ev": 4.351, "failures": [], "structure_from_the_learned_potential": {"cubic_cell_side_angstrom": 11.141, "positions_angstrom": {"B": [[7.531, 9.548, 10.166], [5.152, 3.386, 7.57], [3.31, 0.977, 9.933], [8.749, 4.903, 9.174]], "O": [[3.894, 7.738, 2.897], [7.407, 9.978, 8.912], [0.388, 0.132, 8.462], [6.714, 3.926, 4.248], [7.834, 10.372, 0.061], [7.537, 6.96, 2.885], [2.244, 3.538, 1.343], [6.023, 6.12, 10.17], [5.845, 8.691, 1.55], [3.691, 2.222, 10.321], [3.597, 5.046, 10.57], [3.849, 5.248, 3.792], [4.426, 2.273, 1.774], [8.041, 1.603, 9.883], [0.527, 5.066, 8.102], [8.245, 6.154, 0.72], [9.758, 11.113, 2.147], [6.7, 10.404, 6.302], [10.237, 0.318, 5.17], [5.742, 3.613, 10.946], [5.235, 9.78, 4.264], [9.801, 8.405, 1.366], [3.458, 10.187, 2.355], [0.241, 9.13, 5.994], [8.535, 1.924, 3.82], [4.769, 9.479, 9.181], [4.634, 3.46, 6.308], [3.458, 11.086, 10.818], [7.863, 4.082, 8.548], [7.796, 1.386, 1.48], [6.634, 7.62, 7.934], [7.313, 8.179, 10.478], [8.502, 5.786, 5.276], [0.87, 9.889, 1.671], [0.584, 2.701, 9.258], [2.07, 9.432, 9.497], [2.337, 9.951, 7.018], [1.624, 7.276, 7.269], [1.392, 10.673, 4.099], [2.836, 0.761, 8.676], [11.054, 6.082, 5.716], [0.535, 2.098, 6.594], [4.672, 8.684, 6.647], [5.84, 0.965, 11.088], [10.2, 3.702, 4.983], [7.99, 2.434, 6.166], [8.532, 6.245, 9.131], [5.698, 6.77, 5.003], [2.196, 4.881, 6.083], [2.867, 2.766, 3.899], [5.273, 5.943, 1.689], [1.98, 1.122, 2.087], [1.018, 4.956, 10.706], [2.545, 6.034, 1.547], [10.112, 5.725, 3.219], [4.936, 4.432, 8.44], [5.935, 2.326, 7.953], [6.091, 1.291, 4.664], [9.62, 1.82, 7.763], [3.633, 8.547, 0.319], [2.629, 8.189, 5.059], [7.586, 10.663, 3.604], [9.82, 4.393, 9.822], [10.4, 9.198, 3.699]], "Si": [[4.244, 8.907, 1.786], [1.083, 5.822, 6.8], [8.427, 0.647, 2.778], [7.135, 7.013, 9.301], [0.24, 4.28, 9.468], [1.864, 10.608, 8.393], [2.89, 2.422, 2.315], [4.942, 2.256, 0.239], [9.999, 5.29, 4.796], [3.847, 6.164, 2.486], [1.944, 10.731, 2.568], [6.399, 10.8, 4.752], [0.082, 1.681, 8.096], [1.741, 8.603, 6.334], [2.352, 4.863, 0.443], [7.223, 2.459, 4.717], [11.128, 10.164, 4.789], [5.075, 4.761, 10.013], [3.533, 9.559, 10.203], [7.442, 0.812, 0.01], [10.472, 9.649, 2.143]], "Ti": [[3.408, 4.035, 5.084], [6.008, 9.363, 7.748], [9.98, 2.05, 5.769], [7.753, 2.316, 8.219], [6.59, 7.052, 1.105], [4.479, 8.264, 4.992], [6.975, 5.784, 4.339], [9.222, 6.795, 2.037]]}}, "structure_relaxed_by_dft": {"cubic_cell_side_angstrom": 11.139, "positions_angstrom": {"B": [[7.539, 9.551, 10.161], [5.182, 3.368, 7.585], [3.302, 0.987, 9.938], [8.736, 4.887, 9.147]], "O": [[3.907, 7.746, 2.904], [7.417, 9.99, 8.906], [0.39, 0.115, 8.43], [6.728, 3.954, 4.21], [7.834, 10.372, 0.065], [7.561, 7.007, 2.879], [2.298, 3.548, 1.385], [6.015, 6.127, 10.173], [5.849, 8.712, 1.552], [3.687, 2.232, 10.33], [3.594, 5.06, 10.575], [3.886, 5.258, 3.797], [4.445, 2.225, 1.787], [8.071, 1.609, 9.898], [0.567, 5.047, 8.109], [8.252, 6.152, 0.729], [9.751, 11.122, 2.157], [6.683, 10.45, 6.307], [10.18, 0.281, 5.173], [5.735, 3.624, 10.98], [5.221, 9.794, 4.263], [9.777, 8.418, 1.331], [3.437, 10.19, 2.376], [0.229, 9.086, 5.98], [8.526, 1.932, 3.824], [4.785, 9.508, 9.207], [4.719, 3.477, 6.297], [3.435, 11.097, 10.834], [7.866, 4.043, 8.52], [7.763, 1.383, 1.493], [6.603, 7.649, 7.931], [7.32, 8.178, 10.471], [8.507, 5.82, 5.275], [0.857, 9.896, 1.666], [0.552, 2.673, 9.243], [2.089, 9.433, 9.48], [2.323, 9.947, 6.989], [1.653, 7.258, 7.253], [1.351, 10.654, 4.106], [2.841, 0.758, 8.673], [11.087, 6.038, 5.707], [0.492, 2.097, 6.57], [4.653, 8.709, 6.666], [5.842, 0.965, 11.046], [10.147, 3.694, 4.983], [7.957, 2.438, 6.161], [8.491, 6.225, 9.103], [5.723, 6.798, 5.003], [2.249, 4.867, 6.096], [2.924, 2.758, 3.932], [5.287, 5.962, 1.685], [1.969, 1.135, 2.127], [1.017, 4.897, 10.729], [2.551, 6.043, 1.556], [10.118, 5.719, 3.217], [4.951, 4.41, 8.459], [5.922, 2.28, 7.986], [6.069, 1.312, 4.629], [9.589, 1.768, 7.736], [3.63, 8.561, 0.336], [2.634, 8.182, 5.037], [7.581, 10.663, 3.617], [9.821, 4.408, 9.795], [10.369, 9.172, 3.678]], "Si": [[4.246, 8.925, 1.804], [1.114, 5.798, 6.799], [8.414, 0.651, 2.786], [7.113, 7.021, 9.289], [0.244, 4.259, 9.467], [1.872, 10.604, 8.371], [2.919, 2.41, 2.346], [4.947, 2.25, 0.245], [9.993, 5.286, 4.796], [3.863, 6.175, 2.489], [1.922, 10.734, 2.583], [6.383, 10.821, 4.75], [0.056, 1.66, 8.074], [1.742, 8.586, 6.314], [2.361, 4.857, 0.459], [7.202, 2.481, 4.704], [11.084, 10.133, 4.789], [5.074, 4.765, 10.027], [3.536, 9.571, 10.217], [7.444, 0.815, 0.013], [10.452, 9.653, 2.127]], "Ti": [[3.469, 4.038, 5.094], [5.999, 9.401, 7.754], [9.935, 2.033, 5.746], [7.743, 2.277, 8.22], [6.605, 7.08, 1.114], [4.487, 8.273, 5.006], [6.991, 5.815, 4.321], [9.241, 6.802, 2.034]]}}, "run_times": ["melt and quench on the learned potential PET-MAD-S 1.6 (with VASP's single points, to correct its pressure), 6 runs (97 to 103 atoms): 3,891 to 6,866 s each on 4 vCPUs (AMD EPYC, Intel Xeon).", "r²SCAN+rVV10 relaxation in VASP, 6 runs (97 to 103 atoms): 466 to 2,100 s each on 16 vCPUs (AMD EPYC).", "r²SCAN response to a field in VASP, 4 runs (97 to 103 atoms): 1,203 to 1,951 s each on 16 vCPUs (AMD EPYC).", "r²SCAN response to a field in VASP (again, by damped steps, as the Born charges had missed their sum rule), 4 runs (97 to 103 atoms): 1,900 to 4,005 s each on 16 vCPUs (AMD EPYC).", "r²SCAN+rVV10 force constants in VASP, 4 runs (97 to 103 atoms): 530 to 1,488 s each on 16 vCPUs (AMD EPYC).", "r²SCAN+rVV10 elastic constants in VASP, 6 runs (97 to 103 atoms): 1,151 to 1,487 s each on 16 vCPUs (AMD EPYC).", "HSE06 levels in VASP, 4 runs (97 to 103 atoms): 158 to 201 s each on 16 vCPUs (AMD EPYC, Intel Xeon).", "r²SCAN optical spectrum in VASP, 4 runs (97 to 103 atoms): 469 to 817 s each on 16 vCPUs (AMD EPYC)."]}